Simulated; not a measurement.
{"formula": "NaLaTc2O8", "space_group": "I-4", "property": "relaxed structure and formation energy", "method": {"name": "r²SCAN", "program": "dft", "known_error": "On oxides and halides in our tests, it missed measured formation enthalpies by 0.07 eV per atom and volumes by 1% on average. Its competing phases and elements may have used any of our builds. Put on one zero, their energies agreed within 0.13 meV per atom in nine of ten, but about one magnetic run in fifty ended in another state."}, "notes": ["A learned potential took the relaxation's first steps, and DFT finished it. No distortion of lower symmetry was looked for, except any that an order of spins or orbitals brings, so the crystal may be unstable against one.", "The hull is built from a list of measured and predicted phases of these elements, in the same method. Most of those were relaxed by a learned potential and then loosely by DFT, which in a few left the potential's cell as it was.", "In our tests the cohesive energies of 22 transition metals missed by 0.4 eV per atom on average, and a compound carries its elements' errors in proportion.", "The density takes Tc's mass number as 98.", "A label such as Tc1 counts that element's sites, in the structure's order.", "The formation energy is relative to bcc Na, double hcp La, hcp Tc and O₂ molecules.", "Our list of phases has no other structure of this formula, so none was compared.", "Technetium has no stable isotope, so this crystal is radioactive.", "r²SCAN can choose the wrong magnetic order, or give one to a crystal that really has none."], "caution": "Some of these results are doubtful; see the notes after them.", "values": {"formation_energy_eV_per_atom": -2.132, "energy_above_hull_meV_per_atom": 46, "cohesive_energy_eV_per_atom": 5.49, "band_gap_eV": 0.13, "gap_is_direct": false, "least_direct_gap_eV": 0.37, "density_g_per_cm3": 4.87, "volume_Å3_per_atom": 13.79, "magnetic_order": "ferrimagnetic", "kind_of_order_is_decided_in_this_method": true, "net_moment_μB_per_formula_unit": 0.0, "dimensions_of_bonding": 3, "is_polar": false, "nearest_neighbours_Å": {"Tc–O": 1.77, "La–O": 2.49, "Na–O": 2.52}, "neighbours": {"Na": "8 O (4 at 2.52 and 4 at 2.55 Å) [NaO₈ triangular dodecahedron]", "La": "8 O (4 at 2.49 and 4 at 2.53 Å) [LaO₈ triangular dodecahedron]", "Tc1": "4 O at 1.77 Å [TcO₄ tetrahedron, angles 106 to 116°]", "Tc2": "4 O at 1.77 Å [TcO₄ tetrahedron, angles 105 to 119°]", "O1": "1 Tc at 1.77 Å, 1 Na at 2.52 Å and 1 La at 2.53 Å", "O2": "1 Tc at 1.77 Å, 1 La at 2.49 Å and 1 Na at 2.55 Å"}, "shortest_distances_of_other_pairs_Å": {"Na–Tc": 3.77, "La–Tc": 3.77, "Na–La": 3.95, "Tc–Tc": 3.95}, "lowest_mixture_of_other_formulas": [{"formula": "NaTcO4", "space_group": "I4_1/a", "share_of_atoms": 0.5, "formation_energy_eV_per_atom": -1.777, "structure_is_by_analogy": true}, {"formula": "La4Tc6O19", "space_group": "I23", "share_of_atoms": 0.201, "formation_energy_eV_per_atom": -2.456, "structure_is_from": "Alexandria"}, {"formula": "La2Tc2O9", "space_group": "P-1", "share_of_atoms": 0.181, "formation_energy_eV_per_atom": -2.473, "structure_is_by_analogy": true}, {"formula": "La4Tc2O11", "space_group": "P4_2/n", "share_of_atoms": 0.118, "formation_energy_eV_per_atom": -2.955, "structure_is_by_analogy": true}], "energy_above_that_mixture_meV_per_atom": 46}, "structure": {"cell": {"a": 5.336, "c": 11.627}, "sites": [["Na", "2a", 0, 0, 0], ["La", "2c", 0, 0.5, 0.25], ["Tc", "2b", 0, 0, 0.5], ["Tc", "2d", 0, 0.5, 0.75], ["O", "8g", 0.1441, 0.2425, 0.4198], ["O", "8g", 0.147, 0.7452, 0.8271]], "relaxed_in": "r²SCAN", "before_relaxation": {"source": "a calculated one from the Alexandria database", "space_group": "I-4", "cell": {"a": 5.385, "c": 11.894}, "sites": [["Na", "2a", 0, 0, 0], ["La", "2c", 0, 0.5, 0.25], ["Tc", "2b", 0, 0, 0.5], ["Tc", "2d", 0, 0.5, 0.75], ["O", "8g", 0.1378, 0.2417, 0.4175], ["O", "8g", 0.1481, 0.7471, 0.8265]]}}, "notes_on_the_results": {"notes": ["Through its 8 O, Na shares edges with 4 La, and corners with 8 Tc. Through its 8 O, La shares edges with 4 Na, and corners with 8 Tc. Through its 4 O, each Tc shares corners with 4 Na and 4 La.", "Its opposed Tc moments are equal, as in an antiferromagnet, and it counts as ferrimagnetic only because no symmetry relates their sites.", "The band gap runs from the top of the valence bands at a point near k = (0.27, 0.53, 0) in the spin of the positive moments to the bottom of the conduction bands at Γ in the other. The least direct gap within one spin lies at the zone-boundary point k = (0, 0, 1). Here k is in the reciprocal axes of the conventional cell.", "Without a U, the gap in r²SCAN of a compound with moments on an open d shell can be several times too narrow."]}, "run_times": {"relaxation_and_ground_state": ["The learned potential PET-MAD, first guess at the structure, which DFT may not use (12 atoms): 14 s on 4 vCPUs (AMD EPYC).", "r²SCAN single point, 5 runs (12 atoms): from 15 s (200 k-points, light settings) to 29 s (256 k-points, spin-polarised, light settings) on 4 vCPUs (Intel Xeon), summing to 1.8 min.", "r²SCAN single point, 8 runs (spin-polarised): from 16 s (12 atoms, 600 k-points) to 1.9 min (24 atoms, 300 k-points) on 16 vCPUs (Intel Xeon), summing to 6.0 min.", "r²SCAN relaxation, 3 runs (spin-polarised): from 27 s (12 atoms, 245 k-points, 6 steps) to 1.7 min (24 atoms, 72 k-points, 5 steps) on 16 vCPUs (Intel Xeon), summing to 2.8 min.", "r²SCAN single point with band energies, 2 runs (12 atoms, 600 k-points, spin-polarised): 24 s (bands at 16 k-points) and 42 s (bands at 127 k-points) on 16 vCPUs (Intel Xeon).", "Together these used 2.8 vCPU-hours."]}}